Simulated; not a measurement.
{"formula": "Li2PtAl2", "space_group": "R-3m", "property": "optical response and colour of a metal", "method": {"name": "r²SCAN", "program": "dft", "known_error": "In our tests on 21 metals, its reflectance near 633 nm missed the measured one by 4 percentage points in the median, but by 19 to 28 in copper, TiN and AuAl₂, and in an earlier test by 38 in VN."}, "notes": ["The spectrum is that of independent particles, without local fields or spin–orbit coupling. The free electrons' damping isn't calculated, but taken as 0.1 eV. The transitions between bands are smeared by 0.1 eV, and their lifetimes, which would smooth peaks and dips, are left out.", "A reflectance is a flat surface's at normal incidence, and the colour is that of its mirror reflection in daylight. They and ε are means over polarisations. The film is free-standing and has that mean ε, and the sunlight is AM1.5G. The sphere is far smaller than the wavelength, and a value for a range is a mean over photon energy. The dip is the lowest clear local minimum from 390 to 750 nm, and its place is only rough.", "The lowest plasmon is taken as the first energy at which ε₁ rises through zero with an ε₂ under 2, or under 5 if that zero is sharp. The strongest peak of energy loss can lie far higher."], "structure": {"cell": {"a": 4.263, "c": 13.635}, "sites": [["Li", "6c", 0, 0, 0.1928], ["Pt", "3a", 0, 0, 0], ["Al", "6c", 0, 0, 0.3892]], "relaxed_in": "r²SCAN", "starting_structure": "a guess, made by putting other elements into another crystal's structure, and relaxing or resizing it with learned potentials"}, "values": {"unscreened_plasma_energy_of_free_electrons_eV": 6.86, "least_unscreened_plasma_energy_over_polarisations_eV": 5.43, "polarisation_of_plasmon_and_onset": "across c", "lowest_plasmon_eV": 2.94, "interband_onset_eV": null, "width_of_clear_window_above_plasmon_eV": 0.0, "reflectance_percent": {"450 nm": 39, "550 nm": 60, "633 nm": 66, "650 nm": 67}, "permittivity_at_633_nm": {"ε1": -9.0, "ε2": 7.6}, "dip_in_reflectance": {"wavelength_nm": 410, "reflectance_percent": 24}, "interband_ε2": {"0.5 eV": 15, "0.75 eV": 9.5, "1 eV": 14, "1.25 eV": 17, "1.5 eV": 11, "2 eV": 6.8, "3 eV": 4.1, "5 eV": 9.8}, "plasmonic_quality_−ε1/ε2_at_633_nm": 1.2, "colour_CIELAB": {"L*": 81, "a*": -2, "b*": 22, "C*": 22}, "sunlight_absorbed_by_an_opaque_piece_percent": 34, "daylight_through_a_10_nm_film_percent": 50, "width_of_hyperbolic_range_eV": 0.0, "absorption_of_a_small_sphere_in_water_um2_per_um3": {"400 to 700 nm": 33, "700 to 1350 nm": 5.9}, "mean_interband_ε2_from_800_to_2500_nm": 13}, "ground_state": {"method": "r²SCAN", "program": "dft", "energy_above_hull_meV_per_atom": 0, "magnetic_order": "none"}, "notes_on_the_results": {"notes": ["The free electrons' plasma energy is 6.86 eV (7.5 across c and 5.4 along c). The plasmon is given for light polarised across c, where the crystal conducts best. With the transitions between bands, the lowest plasmon lies at 2.94 eV, where that polarisation's ε₁ rises through zero and ε₂, with the free electrons' part, is 3.7. With such a loss a zero counts only if its width is under a fifth of its energy, and this one's width is 0.51 eV. By axis, the lowest plasmons are: 2.94 eV across c and none under 8 eV (a zero at 2.60 eV is too damped) along c.", "Up to 8 eV, the mean ε₂ of the transitions between bands has local peaks of 19 at 1.2 eV and 12 at 4.4 eV. For light polarised across c, the ε₂ of the transitions between bands is already over 1 at 0.3 eV, the lowest energy that is looked at, so no onset is given. It is over 1 at the plasmon, so no clear window, in which it would stay under 1, opens there.", "At 633 nm, by axis, ε is −13 + 7.4i across c and −1.4 + 7.9i along c. Depending on the polarisation, it reflects 77% across c and 43% along c, a contrast of 35 points by the unrounded values.", "Between 0.5 and 5 eV, a small sphere of it in water absorbs with its most prominent peak at 2.79 eV, where its cross-section for each volume is 55 μm² per μm³ and ε is −2.4 + 3.9i for the polarisation that absorbs most. The sphere's plasmon needs ε₁ near −3.5 and a small ε₂.", "From 2.60 eV to 2.94 eV, ε₁ is negative for one polarisation and positive for another. But to count as hyperbolic it has to be larger in size than ε₂ in both, and no such range is 0.05 eV wide. Within that stretch it comes nearest at 2.79 eV, where ε is −2.4 + 3.9i across c and 2.3 + 3.8i along c."]}, "run_times": {"this_property": ["r²SCAN single point with independent-particle optics (5 atoms, 800 k-points, 44 bands, k·p interpolation between the k-points): 13 s on 4 vCPUs (AMD EPYC)."]}}